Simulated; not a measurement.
{"formula": "CsRb3Np2S6", "space_group": "C2/m", "property": "band gap", "method": {"name": "HSE06, without phonons or spin–orbit coupling", "program": "dft", "known_error": "We have no test on such magnets, and in our tests on four magnetic dioxides of actinides HSE06 missed the measured gap by 0.3 eV on average."}, "notes": ["Whether the gap is direct is judged in the zone of the magnetic cell, which is twice as large as the crystal's primitive cell and folds its bands.", "Spin–orbit coupling, which is left out, splits a partly filled f shell, and may change this gap markedly.", "The remaining notes are on the crystal's structure and ground state.", "A partly filled 5f shell has several states in r²SCAN, and a calculation can end in one that is up to 0.1 eV per atom above the lowest, with another gap and another ranking of the magnetic orders.", "The ground state's moments on neptunium are the spins alone, without the orbital moments that spin–orbit coupling brings. The real moments on neptunium, and their order, may be quite different, or they may vanish.", "r²SCAN puts the filled 5f levels of neptunium too high and the empty ones too low, so the real gap may be much wider than r²SCAN's.", "r²SCAN+rVV10 can choose the wrong magnetic order, or give one to a crystal that really has none."], "structure": {"cell": {"a": 19.477, "b": 4.197, "c": 9.259, "beta": 103.68}, "sites": [["Cs", "2a", 0, 0, 0], ["Rb", "2c", 0, 0, 0.5], ["Rb", "4i", 0.3471, 0, 0.1623], ["Np", "4i", 0.3265, 0, 0.6584], ["S", "4i", 0.1802, 0, 0.1523], ["S", "4i", 0.181, 0, 0.5507], ["S", "4i", 0.4603, 0, 0.7172]], "relaxed_in": "r²SCAN+rVV10", "starting_structure": "a calculated one from the Alexandria database"}, "values": {"band_gap_eV": 2.18, "gap_type": "indirect", "least_direct_gap_eV": 2.22, "band_gap_with_spin_orbit_eV": null}, "ground_state": {"method": "r²SCAN+rVV10", "program": "dft", "energy_above_hull_meV_per_atom": 44, "band_gap_eV": 1.03, "band_gap_with_spin_orbit_eV": 0.89, "magnetic_order": "antiferromagnetic"}, "notes_on_the_results": {"notes": ["HSE06 with spin–orbit coupling isn't set up here for magnets. The change that the coupling makes in r²SCAN+rVV10 would leave a gap of 2.04 eV, but what it does to this partly filled shell there needn't hold in HSE06."]}, "run_times": {"this_property": ["HSE06 single point with band energies, 2 runs (24 atoms, 12 k-points, bands at 6 k-points, spin-polarised): 16 to 19 min each on 32 vCPUs (Intel Xeon).", "PBEsol+U single point, 2 runs (24 atoms, 6 k-points, spin-polarised): 32 s to 7.8 min each on 4 vCPUs (Intel Xeon).", "PBEsol+U search for the lowest filling of the orbitals (24 atoms, 6 k-points, spin-polarised, light settings): 9.2 min on 4 vCPUs (Intel Xeon).", "Together these used 20 vCPU-hours."]}}